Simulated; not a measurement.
{"formula": "Y3Ir2PtIn3", "space_group": "P-62m", "property": "electric field gradients and quadrupole couplings", "method": {"name": "r²SCAN", "program": "dft", "known_error": "These runs use's own PAW data, which differ from the ground state's."}, "notes": ["The gradients are for atoms at rest. Vzz is the tensor's principal value of largest size. A coupling is the size of eQVzz/h, for the isotope's tabulated quadrupole moment Q (Stone, IAEA, INDC(NDS)-0833, 2021).", "Spin–orbit coupling is left out, which can move the gradients at and beside Ir, Pt and In. In our tests it moved some heavy elements' by next to nothing, and Bi's in Bi₂Se₃ by over half.", "We haven't compared a gradient at Pt with measurement, so the known error doesn't cover it."], "caution": "Some of these results are doubtful; see the notes after them.", "structure": {"cell": {"a": 7.508, "c": 3.936}, "sites": [["Y", "3f", 0.4089, 0, 0], ["Ir", "2d", "1/3", "2/3", 0.5], ["Pt", "1a", 0, 0, 0], ["In", "3g", 0.7412, 0, 0.5]], "relaxed_in": "r²SCAN", "starting_structure": "a calculated one from the Open Quantum Materials Database"}, "values": {"sites": {"Y": {"Vzz_1e21_V_per_m2": -3.57, "asymmetry": 0.83}, "Ir": {"Vzz_1e21_V_per_m2": 29.4, "asymmetry": 0.0, "Vzz_axis": "along c", "isotope": "191Ir", "quadrupole_coupling_size_MHz": 579, "highest_NQR_line_MHz": 290}, "Pt": {"Vzz_1e21_V_per_m2": 10.4, "asymmetry": 0.0}, "In": {"Vzz_1e21_V_per_m2": 2.65, "asymmetry": 0.74, "isotope": "115In", "quadrupole_coupling_size_MHz": 49.4, "highest_NQR_line_MHz": 7.85}}}, "ground_state": {"method": "r²SCAN", "program": "dft", "energy_above_hull_meV_per_atom": 6, "magnetic_order": "none"}, "notes_on_the_results": {"notes": ["By Löwdin's projections in the DFT code, Ir's d orbitals hold 8.23 electrons, and dxy + dx²−y² − (dxz + dyz)/2 − dz² is −0.05, with z along the axis of Vzz. These counts move charge from anions to cations, so they compare only between sites with like neighbours, and to about 0.03 electron. A positive imbalance makes Vzz more positive, but uneven p orbitals, which aren't counted, often outweigh it.", "The gradient at Pt is what is left of large parts that cancel.", "The gradient at Ir is less sure than the known error says.", "At Y, Pt and In, a coarser mesh of k-points may change the gradient by up to a quarter, or by 0.04 × 10²¹ V/m² where it is small.", "Where the asymmetry is near 1, Vzz's sign and axis say little."]}, "run_times": {"this_property": ["r²SCAN single point with electric field gradients (9 atoms, 2,541 k-points): 92 s on 4 vCPUs (Intel Xeon).", "r²SCAN single point with electric field gradients on a coarser k-mesh as a check (9 atoms, 1,296 k-points): 2.1 min on 4 vCPUs (Intel Xeon).", "r²SCAN single point (9 atoms, 637 k-points): 31 s on 4 vCPUs (AMD EPYC).", "Together these used 17 vCPU-minutes."]}}